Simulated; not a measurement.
{"material": "amorphous SiO₂/largely crystalline HfO₂ with an oxide layer of 75% Dy and 25% Al", "family": "dipole layers between amorphous silica and largely crystalline hafnia", "design": {"dopant": "Dy", "codopant": "Al", "share": 25}, "added_cations_1e14_per_cm2": {"Al": 1.81, "Dy": 5.44}, "method": "Learned potentials made this structure. NEP89 quenched the two films, and PET-MAD relaxed them, and then, with every mass set to 25 u, melted the middle of the stack at 5000 K, held it at 3200 K for 4.5 ps, cooled it to 1400 K in 9 ps and then to 100 K, and relaxed it. r²SCAN in our DFT code at 500 eV (PAW, Γ point, dipole correction) then relaxed it for up to 12 steps, towards 0.12 eV/Å. Atoms tagged 0 stayed where the potentials put them, and those tagged 2 moved as one body. The undoped stacks' and crystalline oxides' values were calculated beforehand in our DFT code, with the same PAW files. A threshold shift is the vacuum step of a blank, which is the same stack with a layer of HfO₂, less this stack's. The learned potential is poor for open 4f shells, so it melted Y in place of Dy, and only the DFT relaxation tells the two apart. There Dy is trivalent, with its 4f electrons held in the core, so their levels are left out of the gap.", "check_against_measurements": "This method missed its check: for six elements, differences between mean shifts were 0.32 V off, where 0.25 was allowed and predicting no change gives 0.44. That supports a large change's direction, and not its size. The other quantities are unchecked. Measured with Al alone, in other stacks: +40 mV for each 10¹⁴/cm² (Suarez-Segovia et al., IEEE Electron Device Letters), and +0.12 V for 0.56 nm of its oxide (Zheng et al., IEEE Transactions on Electron Devices, 2022). Measured with Dy alone, in other stacks: about −0.25 V from a 1 nm cap, of which an unknown share reached the interface (Van Elshocht et al., Journal of Vacuum Science and Technology B 27, 209, 2009).", "limits": "There is no silicon channel, gate metal or fixed charge, and the layer was put at the interface by hand. The potentials have no explicit long-range electrostatics. PET-MAD's energies favour large dipoles more than r²SCAN's do, so it probably exaggerates differences between layers. The slab's free faces can set its gap. The melt's height is fixed by an assumed volume for each oxide, which the added thickness mostly repeats.", "note": "This is one small glass. Its step scatters from glass to glass by 0.6 to 1.2 V, depending on the layer, so only the mean of many is a prediction. A state's shares are as our DFT code divides it among the atoms, and another division would give other shares.", "caution": "Some of these results are doubtful; see the notes after them.", "zero_of_the_shifts": "The blank only adds HfO₂ to HfO₂, which should shift nothing, yet its vacuum step lies 0.26 ± 0.05 V from that of the stack with no layer, for an unknown cause. So the zero of these shifts is unsure by about that much, and those from the blank were mostly more negative than the measured ones.", "threshold_shift_of_all_cells_V": {"mean": -0.287, "standard_error": 0.082, "cells": 128, "mean_from_the_stack_with_no_layer": -0.023}, "r2SCAN": {"vacuum_step_hafnia_less_silica_eV": -0.902, "slab_gap_eV": 4.041, "highest_filled_state_shares": {"Si": 0.0, "O": 0.95, "Hf": 0.05, "Al": 0.0, "Dy": 0.0}, "lowest_empty_state_shares": {"Si": 0.4, "O": 0.58, "Hf": 0.0, "Al": 0.0, "Dy": 0.02}, "threshold_shift_V": -0.642, "largest_force_left_eV_per_angstrom": 0.094, "dopants": {"Al": {"effective_coordination_number": 3.96, "oxygen_bond_angstrom": 1.792, "share_of_its_oxygens_on_Si": 0.12, "share_of_its_oxygens_on_Hf": 0.75}, "Dy": {"effective_coordination_number": 5.2, "oxygen_bond_angstrom": 2.259, "share_of_its_oxygens_on_Si": 0.26, "share_of_its_oxygens_on_Hf": 0.65}}, "Si_O_Si_bridges": 45, "oxygens_on_one_Si": 6, "O_O_bonds": 0}, "structure_from_the_learned_potentials": {"cell_angstrom": [10.5, 10.5, 29.0], "elements": "Si O Si Si Si O O O O Si O O Si O O O O O Si O O Si O O Si Si O Si O Si O O O O Si O O Si O Si O O O Si Si O Si Si Si O Si O O O Si O O O O O O O O Si O O O O O Si O O Hf O Hf O O O O O O Hf O O O Hf Hf O Hf O O Hf Hf Hf O O Hf O Hf O O Hf Hf Hf O Hf O O O Hf O O Hf Hf Hf O O O O O O Hf O O Hf O O O O O O O O O O Hf O O Hf Hf O O O O O O O O Al Dy O Dy Dy Dy Al O O O O Dy Dy O O O", "tags": "00001001110001000001110011011001110110111000011011000011100110111100100022121212221221212222211121112112212222112212212112211122222111111211111111111111111111111111", "positions_angstrom": [[8.664, 9.329, 6.223], [10.185, 8.838, 6.162], [7.684, 6.596, 6.076], [7.259, 2.282, 8.502], [7.996, 9.661, 12.781], [2.057, 10.131, 6.144], [5.978, 1.662, 7.708], [2.54, 6.004, 11.466], [4.834, 7.314, 11.839], [2.731, 2.329, 9.122], [9.453, 3.037, 5.229], [3.985, 9.291, 7.619], [4.941, 5.082, 6.249], [10.166, 10.276, 9.84], [10.035, 4.465, 7.478], [1.264, 8.725, 8.208], [8.048, 9.364, 7.743], [1.68, 3.224, 8.275], [7.469, 8.053, 8.542], [3.239, 7.282, 14.401], [3.607, 7.297, 9.467], [2.599, 8.688, 13.876], [6.226, 5.941, 5.733], [8.746, 0.332, 5.612], [5.196, 4.291, 9.145], [3.974, 6.43, 10.793], [8.416, 2.32, 7.386], [9.193, 0.914, 10.551], [4.131, 3.108, 9.263], [5.539, 1.998, 6.162], [4.389, 0.881, 5.892], [0.092, 6.19, 12.333], [9.024, 8.475, 12.346], [7.918, 1.382, 9.659], [3.386, 0.126, 6.933], [2.194, 1.984, 10.596], [0.57, 5.099, 9.907], [2.026, 5.938, 6.096], [1.12, 8.393, 13.219], [4.953, 8.94, 11.86], [6.709, 3.692, 9.11], [6.88, 1.986, 5.239], [7.811, 8.13, 5.474], [4.512, 8.522, 8.92], [0.859, 4.606, 8.392], [10.125, 2.187, 10.941], [1.043, 2.183, 11.774], [1.22, 8.806, 6.586], [0.968, 6.247, 10.968], [4.945, 5.196, 10.464], [9.922, 4.499, 5.849], [8.8, 5.603, 5.454], [1.813, 5.718, 7.697], [5.887, 7.891, 8.401], [10.183, 7.608, 13.088], [1.45, 3.441, 12.722], [8.155, 10.055, 14.348], [4.932, 5.23, 7.852], [3.539, 5.602, 5.631], [0.746, 7.751, 10.424], [1.091, 0.926, 12.792], [0.9, 5.006, 5.333], [4.825, 9.422, 10.284], [10.424, 8.718, 9.409], [8.823, 8.079, 9.576], [8.456, 0.405, 11.889], [4.967, 3.49, 5.938], [1.839, 7.519, 5.843], [3.131, 10.439, 18.044], [8.409, 1.913, 5.815], [7.998, 6.759, 7.69], [3.024, 1.074, 8.177], [6.228, 5.214, 22.245], [7.34, 3.464, 21.955], [4.644, 10.498, 19.65], [10.061, 10.462, 21.757], [8.632, 5.261, 19.877], [7.67, 1.715, 23.769], [6.136, 0.065, 18.311], [4.862, 1.712, 23.721], [10.06, 3.457, 21.753], [3.564, 10.461, 23.344], [3.272, 7.229, 17.797], [2.092, 10.461, 21.952], [7.342, 10.466, 21.955], [1.91, 8.755, 18.261], [0.976, 1.711, 22.234], [5.962, 5.15, 20.027], [0.978, 8.711, 22.237], [2.42, 8.712, 23.767], [2.419, 1.714, 23.76], [8.816, 3.462, 23.342], [0.978, 5.21, 22.235], [9.875, 3.598, 19.62], [8.736, 1.655, 19.332], [1.44, 1.816, 16.038], [6.229, 8.716, 22.243], [5.904, 7.056, 18.204], [9.856, 6.877, 19.646], [9.353, 2.013, 16.227], [4.812, 10.464, 21.761], [4.505, 7.05, 19.676], [2.349, 5.154, 17.884], [8.815, 10.464, 23.344], [7.672, 5.213, 23.771], [2.064, 1.667, 18.408], [10.114, 1.712, 23.713], [4.862, 5.213, 23.72], [2.09, 6.961, 21.953], [6.226, 1.715, 22.244], [6.456, 1.473, 15.941], [3.486, 5.212, 19.506], [3.564, 6.961, 23.345], [3.562, 3.461, 23.344], [9.844, 0.011, 19.686], [10.059, 6.96, 21.753], [4.862, 8.711, 23.716], [0.567, 0.148, 18.092], [2.419, 5.211, 23.766], [3.428, 8.723, 19.863], [5.878, 1.729, 20.225], [8.818, 6.962, 23.345], [7.672, 8.718, 23.77], [0.722, 1.762, 20.085], [4.748, 3.324, 19.651], [0.802, 6.548, 18.208], [4.811, 6.962, 21.76], [10.114, 5.21, 23.71], [4.811, 3.462, 21.761], [2.091, 3.463, 21.948], [10.114, 8.707, 23.713], [8.71, 8.84, 19.543], [0.72, 8.69, 19.977], [5.976, 8.704, 20.095], [6.183, 3.29, 18.122], [7.094, 8.798, 18.254], [0.634, 5.141, 20.18], [7.34, 6.965, 21.96], [7.746, 1.905, 17.529], [7.155, 5.236, 18.289], [0.832, 3.473, 18.065], [8.335, 10.253, 17.062], [6.226, 5.276, 16.347], [3.7, 9.441, 12.798], [2.389, 9.861, 14.964], [0.623, 8.536, 16.651], [8.501, 6.885, 17.884], [9.544, 7.247, 14.481], [7.056, 10.286, 15.718], [10.057, 6.619, 16.353], [8.671, 3.848, 17.823], [4.989, 3.468, 16.141], [2.343, 4.915, 14.098], [10.396, 10.456, 15.897], [0.218, 3.119, 16.368], [3.467, 3.18, 17.855], [3.406, 5.196, 16.175], [0.675, 4.706, 15.698], [3.763, 3.241, 14.354], [2.605, 1.396, 14.181], [4.839, 7.032, 16.137], [3.409, 1.704, 19.9], [6.24, 8.799, 16.191], [6.404, 9.331, 12.478]]}, "structure_after_r2SCAN": {"cell_angstrom": [10.5, 10.5, 29.0], "elements": "Si O Si Si Si O O O O Si O O Si O O O O O Si O O Si O O Si Si O Si O Si O O O O Si O O Si O Si O O O Si Si O Si Si Si O Si O O O Si O O O O O O O O Si O O O O O Si O O Hf O Hf O O O O O O Hf O O O Hf Hf O Hf O O Hf Hf Hf O O Hf O Hf O O Hf Hf Hf O Hf O O O Hf O O Hf Hf Hf O O O O O O Hf O O Hf O O O O O O O O O O Hf O O Hf Hf O O O O O O O O Al Dy O Dy Dy Dy Al O O O O Dy Dy O O O", "tags": "00001001110001000001110011011001110110111000011011000011100110111100100022121212221221212222211121112112212222112212212112211122222111111211111111111111111111111111", "positions_angstrom": [[8.664, 9.329, 6.223], [10.185, 8.838, 6.162], [7.684, 6.596, 6.076], [7.259, 2.282, 8.502], [7.984, 9.575, 12.738], [2.057, 10.131, 6.144], [5.978, 1.662, 7.708], [2.526, 5.948, 11.416], [4.802, 7.296, 11.823], [2.731, 2.329, 9.114], [9.453, 3.037, 5.229], [3.985, 9.291, 7.619], [4.941, 5.082, 6.249], [10.153, 10.254, 9.806], [10.035, 4.465, 7.478], [1.264, 8.725, 8.208], [8.048, 9.364, 7.743], [1.68, 3.224, 8.275], [7.469, 8.053, 8.542], [3.183, 7.14, 14.342], [3.606, 7.287, 9.448], [2.538, 8.55, 13.859], [6.226, 5.941, 5.733], [8.746, 0.332, 5.612], [5.2, 4.286, 9.141], [3.96, 6.412, 10.77], [8.416, 2.32, 7.386], [9.166, 0.868, 10.525], [4.131, 3.107, 9.272], [5.539, 1.998, 6.162], [4.389, 0.881, 5.892], [0.053, 6.112, 12.289], [8.975, 8.37, 12.28], [7.89, 1.354, 9.647], [3.386, 0.126, 6.933], [2.179, 1.956, 10.568], [0.54, 5.071, 9.897], [2.026, 5.938, 6.096], [1.068, 8.295, 13.17], [4.916, 8.916, 11.864], [6.715, 3.693, 9.102], [6.88, 1.986, 5.239], [7.811, 8.13, 5.474], [4.512, 8.522, 8.92], [0.859, 4.606, 8.392], [10.091, 2.144, 10.904], [1.007, 2.07, 11.728], [1.22, 8.806, 6.586], [0.952, 6.216, 10.95], [4.959, 5.198, 10.453], [9.922, 4.499, 5.849], [8.8, 5.603, 5.454], [1.813, 5.718, 7.697], [5.887, 7.891, 8.401], [10.127, 7.517, 13.051], [1.402, 3.27, 12.739], [8.185, 9.921, 14.304], [4.932, 5.23, 7.852], [3.539, 5.602, 5.631], [0.745, 7.718, 10.406], [1.06, 0.751, 12.654], [0.9, 5.006, 5.333], [4.788, 9.416, 10.291], [10.425, 8.697, 9.401], [8.829, 8.06, 9.562], [8.442, 0.325, 11.851], [4.967, 3.49, 5.938], [1.839, 7.519, 5.843], [3.104, 10.183, 17.941], [8.409, 1.913, 5.815], [7.998, 6.759, 7.69], [3.024, 1.074, 8.177], [6.174, 4.958, 22.124], [7.285, 3.208, 21.834], [4.594, 10.238, 19.53], [10.007, 10.206, 21.636], [8.596, 5.017, 19.767], [7.616, 1.459, 23.648], [6.056, -0.226, 18.182], [4.807, 1.456, 23.6], [10.006, 3.201, 21.632], [3.509, 10.205, 23.223], [3.252, 6.98, 17.68], [2.037, 10.205, 21.831], [7.287, 10.21, 21.834], [1.879, 8.503, 18.154], [0.922, 1.455, 22.113], [5.923, 4.906, 19.91], [0.924, 8.455, 22.116], [2.365, 8.456, 23.646], [2.364, 1.458, 23.639], [8.762, 3.206, 23.221], [0.924, 4.954, 22.114], [9.852, 3.365, 19.506], [8.717, 1.434, 19.206], [1.437, 1.612, 15.916], [6.174, 8.46, 22.122], [5.873, 6.805, 18.083], [9.822, 6.641, 19.533], [9.365, 1.786, 16.115], [4.758, 10.208, 21.64], [4.466, 6.798, 19.559], [2.329, 4.912, 17.764], [8.761, 10.208, 23.223], [7.618, 4.957, 23.65], [2.042, 1.422, 18.292], [10.059, 1.456, 23.592], [4.808, 4.957, 23.598], [2.036, 6.705, 21.832], [6.171, 1.459, 22.123], [6.45, 1.25, 15.855], [3.451, 4.959, 19.382], [3.51, 6.705, 23.224], [3.507, 3.205, 23.223], [9.813, -0.229, 19.556], [10.004, 6.704, 21.632], [4.808, 8.455, 23.596], [0.555, -0.102, 17.962], [2.365, 4.955, 23.644], [3.374, 8.458, 19.757], [5.846, 1.472, 20.089], [8.764, 6.706, 23.224], [7.618, 8.462, 23.649], [0.692, 1.496, 19.964], [4.729, 3.064, 19.527], [0.776, 6.296, 18.103], [4.756, 6.706, 21.639], [10.06, 4.954, 23.589], [4.756, 3.206, 21.64], [2.037, 3.207, 21.827], [10.06, 8.451, 23.592], [8.671, 8.606, 19.452], [0.674, 8.451, 19.857], [5.928, 8.438, 19.978], [6.193, 3.064, 18.015], [7.067, 8.548, 18.159], [0.6, 4.891, 20.061], [7.286, 6.709, 21.839], [7.766, 1.715, 17.406], [7.128, 5.002, 18.186], [0.822, 3.226, 17.957], [8.323, 10.042, 17.003], [6.216, 5.034, 16.231], [3.655, 9.379, 12.821], [2.28, 9.71, 14.947], [0.58, 8.267, 16.556], [8.472, 6.664, 17.791], [9.49, 7.175, 14.444], [7.056, 10.066, 15.666], [10.013, 6.364, 16.262], [8.682, 3.652, 17.682], [4.993, 3.23, 16.025], [2.356, 4.726, 14.067], [10.402, 10.215, 15.785], [0.218, 2.899, 16.258], [3.464, 2.934, 17.727], [3.421, 4.968, 16.065], [0.687, 4.498, 15.618], [3.753, 3.041, 14.245], [2.576, 1.214, 14.056], [4.851, 6.79, 16.04], [3.374, 1.464, 19.777], [6.269, 8.548, 16.075], [6.372, 9.304, 12.463]]}, "notes_on_the_results": {"known_limit": "Where our DFT code holds a lanthanide's 4f shell in the core, it uses pslibrary's PAW files with an added f projector. That projector was set by agreement with VASP, so a repeat in VASP isn't wholly independent. "}, "run_times": ["melt and quench of 2 cells with the learned potential PET-MAD, 64 runs (164 atoms): 2,226 to 5,604 s each on 4 vCPUs (AMD EPYC, Intel Xeon).", "r²SCAN relaxation in our DFT code, 128 runs (164 atoms): 126 to 999 s each on 16 vCPUs (AMD EPYC, Intel Xeon).", "HSE06 single point in our DFT code, 4 runs (164 atoms): 630 to 1,630 s each on 16 vCPUs (AMD EPYC, Intel Xeon)."]}